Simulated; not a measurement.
{"formula": "TiZn2Ga", "space_group": "P4/mmm", "property": "orbital make-up of the electronic states", "method": {"name": "r²SCAN, with Löwdin's projections of the states", "program": "our DFT code", "known_error": "In our tests on 61 crystals, our DFT code and VASP agreed within 0.05 eV on a centre and 1 point on a share nine times in ten, but another choice of orbitals often changes a share by 10 to 60% of itself, and typically moves a centre by 0.1 eV, or by 0.3 for an early metal's d and 0.7 for a metal's p."}, "notes": ["Our DFT code projects the states on free atoms' orbitals, made orthogonal by Löwdin's method, and our own script averages over energy, so counts and shares are approximate.", "A shell's centre is the mean energy of the middle 80% of its filled states, over all its element's atoms, and its marks are the means around their 10% and 90% points. Its count includes its share of the bonds, so a formally empty shell has one too.", "In our tests against measurement (in arXiv:1505.05245 and arXiv:2007.11150), r²SCAN put the d states of Zn and Cd 1.6 to 3.2 eV too high.", "Energies are from the Fermi level, and states are counted down to −17 eV. A shell may have gaps between its marks, so its centre is a mean and needn't be a level. Weight in a distant band can pull a mark far out, and the centre too.", "Densities of states are of both spins, and are converged to about 5%, except beside narrow peaks and in dips. Those at the Fermi level are averaged over about 0.1 eV, so beside a steep edge they take in its tail.", "The rest of the states lies in shells that aren't named, such as most elements' outer s, or in no orbital, as between the atoms. Most metals' empty p shells aren't projected on, so their neighbours' counts and shares take in part of that weight."], "values": {"filled_shells": {"Ti 3d": {"electrons_per_atom": 3.3, "centre_eV": -1.52, "lower_mark_eV": -5.1, "upper_mark_eV": -0.3}, "Zn 3d": {"electrons_per_atom": 9.9, "centre_eV": -7.49, "lower_mark_eV": -7.9, "upper_mark_eV": -7.1}, "Ga 4s": {"electrons_per_atom": 1.4, "centre_eV": -6.79, "lower_mark_eV": -9.5, "upper_mark_eV": -3.0}, "Ga 4p": {"electrons_per_atom": 3.0, "centre_eV": -3.37, "lower_mark_eV": -7.6, "upper_mark_eV": -0.9}}, "states_at_the_fermi_level_per_eV_per_atom": 0.34, "mean_states_per_eV_per_atom_in_ranges_from_the_fermi_level": {"−1.5 to 0 eV": 0.56, "−0.3 to 0 eV": 0.34, "0 to 0.3 eV": 0.35, "0 to 1.5 eV": 0.34}, "shares_at_the_fermi_level_percent": {"Ti 3d": 74, "Ga 4p": 9, "Zn 3d": 2, "the rest": 15}, "states_at_the_fermi_level_per_eV_per_atom_of_its_element": {"Ti 3d": 1.02, "Zn 3d": 0.011, "Ga 4s": 0.004, "Ga 4p": 0.13}}, "structure": {"cell": {"a": 3.837, "c": 3.98}, "sites": [["Ti", "1a", 0, 0, 0], ["Zn", "2e", 0, 0.5, 0.5], ["Ga", "1c", 0.5, 0.5, 0]], "relaxed_in": "r²SCAN", "starting_structure": "a calculated one from the Open Quantum Materials Database"}, "ground_state": {"method": "r²SCAN", "program": "our DFT code", "energy_above_hull_meV_per_atom": 0, "magnetic_order": "none"}, "notes_on_the_results": {"notes": ["Within 1.5 eV of the Fermi level the density of states, per eV and atom and averaged over about 0.1 eV, is highest (0.77) at the upper end of that range. Within 1.5 eV of the Fermi level it is lowest (0.22) at +0.95 eV."]}, "run_times": {"this_property": ["Our DFT code, r²SCAN single point with density of states (4 atoms, 9×9×9 k-mesh, 17×17×17 k-mesh for the density of states): 15 s on 4 vCPUs (AMD EPYC)."]}}